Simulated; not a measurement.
{"formula": "ScRhPdAl", "space_group": "F-43m", "property": "relaxed structure and formation energy", "method": {"name": "r²SCAN", "program": "dft", "known_error": "On alloys and other crystals with few anions or none in our tests, it missed measured formation enthalpies by 0.05 eV per atom and volumes by 1.5% on average. Its competing phases and elements may have used any of our builds. Put on one zero, their energies agreed within 0.13 meV per atom in nine of ten, but about one magnetic run in fifty ended in another state."}, "notes": ["A learned potential took the relaxation's first steps, and DFT finished it. No distortion of lower symmetry was looked for, except any that an order of spins or orbitals brings, so the crystal may be unstable against one.", "The hull is built from a list of measured and predicted phases of these elements, in the same method. Most of those were relaxed by a learned potential and then loosely by DFT, which in a few left the potential's cell as it was.", "In our tests the cohesive energies of 22 transition metals missed by 0.4 eV per atom on average, and a compound carries its elements' errors in proportion.", "The states at the Fermi level are averaged over about 0.1 eV.", "Our list of phases has no other structure of this formula, so none was compared."], "caution": "Some of these results are doubtful; see the notes after them.", "structure": {"cell": {"a": 6.265}, "sites": [["Sc", "4a", 0, 0, 0], ["Rh", "4c", 0.25, 0.25, 0.25], ["Pd", "4d", 0.75, 0.75, 0.75], ["Al", "4b", 0.5, 0.5, 0.5]], "relaxed_in": "r²SCAN", "before_relaxation": {"source": "a calculated one from the Alexandria database", "space_group": "F-43m", "cell": {"a": 6.309}, "sites": [["Sc", "4a", 0, 0, 0], ["Rh", "4c", 0.25, 0.25, 0.25], ["Pd", "4d", 0.75, 0.75, 0.75], ["Al", "4b", 0.5, 0.5, 0.5]]}}, "values": {"formation_energy_eV_per_atom": -1.016, "energy_above_hull_meV_per_atom": 46, "cohesive_energy_eV_per_atom": 5.31, "band_gap_eV": 0.0, "states_at_fermi_level_per_eV_per_atom": 0.58, "unenhanced_sommerfeld_coefficient_mJ_per_K2_per_mol_of_atoms": 1.37, "density_g_per_cm3": 7.6, "volume_Å3_per_atom": 15.37, "magnetic_order": "none", "dimensions_of_bonding": 3, "is_polar": false, "nearest_neighbours_Å": {"Rh–Al": 2.71, "Sc–Pd": 2.71}, "neighbours": {"Sc": "4 Pd at 2.71 Å, 4 Rh at 2.71 Å and 6 Al at 3.13 Å", "Rh": "4 Al at 2.71 Å, 4 Sc at 2.71 Å and 6 Pd at 3.13 Å", "Pd": "4 Sc at 2.71 Å, 4 Al at 2.71 Å and 6 Rh at 3.13 Å", "Al": "4 Rh at 2.71 Å, 4 Pd at 2.71 Å and 6 Sc at 3.13 Å"}, "lowest_mixture_of_other_formulas": [{"formula": "ScPd2Al", "space_group": "Fm-3m", "share_of_atoms": 0.5, "formation_energy_eV_per_atom": -0.965, "structure_is_from": "the Materials Project"}, {"formula": "ScRh2Al", "space_group": "Fm-3m", "share_of_atoms": 0.5, "formation_energy_eV_per_atom": -1.161, "structure_is_from": "the Materials Project"}], "energy_above_that_mixture_meV_per_atom": 46}, "notes_on_the_results": {"notes": ["In a separate calculation of its elastic constants at 0 K, a strain lowered the structure's energy, so it came out mechanically unstable. These values are for it undistorted.", "The formation energy is relative to hcp Sc (ferromagnetic in r²SCAN, unlike the real metal; the moments lower that metal by about 40 meV per Sc atom), fcc Rh, fcc Pd (ferromagnetic in r²SCAN, unlike the real metal; the moments lower that metal by about 10 meV per Pd atom) and fcc Al.", "No lower state came from starting with parallel or opposed spins."]}, "run_times": {"relaxation_and_ground_state": ["The learned potential PET-MAD, first guess at the structure, which DFT may not use (4 atoms): 10 s on 4 vCPUs (Intel Xeon).", "r²SCAN single point, 12 runs: from 5 s (4 atoms, 5×5×5 k-mesh, spin-polarised) to 15 s (8 atoms, 256 k-points, spin-polarised, light settings) on 4 vCPUs (AMD EPYC), summing to 1.7 min.", "r²SCAN relaxation, 2 runs (4 atoms, 4 steps): 7 s (9×9×9 k-mesh) and 16 s (15×15×15 k-mesh) on 4 vCPUs (AMD EPYC).", "r²SCAN single point with band energies (4 atoms, 9×9×9 k-mesh, bands at 132 k-points): 7 s on 4 vCPUs (AMD EPYC).", "Together these used 9.4 vCPU-minutes."]}}